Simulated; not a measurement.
{"formula": "RbAgSrCl4", "space_group": "P2_1/m", "property": "electric field gradients and quadrupole couplings", "method": {"name": "r²SCAN+rVV10", "program": "dft", "known_error": "In our tests on 74 crystals, 83 quadrupole couplings of various elements lay typically 10% from the measured ones, and within 25% four times in five, though small ones can be far off."}, "notes": ["The gradients are for atoms at rest. Vzz is the tensor's principal value of largest size. A coupling is the size of eQVzz/h, for the isotope's tabulated quadrupole moment Q (Stone, IAEA, INDC(NDS)-0833, 2021). A site's number counts its element's sites in the structure's order.", "The remaining notes are on the crystal's structure and ground state.", "r²SCAN+rVV10 puts Cu's and Ag's filled d levels too high, so such a compound's gap is typically 1 to 2 eV too narrow, and can close."], "caution": "Some of these results are doubtful; see the notes after them.", "structure": {"cell": {"a": 6.993, "b": 6.843, "c": 8.923, "beta": 109.58}, "sites": [["Rb", "2e", 0.2691, 0.25, 0.4471], ["Ag", "2e", 0.7406, 0.25, 0.807], ["Sr", "2e", 0.2692, 0.25, 0.9433], ["Cl", "2e", 0.9449, 0.25, 0.6301], ["Cl", "2e", 0.9652, 0.25, 0.0985], ["Cl", "4f", 0.4705, 0.5126, 0.7839]], "relaxed_in": "r²SCAN+rVV10", "starting_structure": "a calculated one from the Alexandria database"}, "values": {"sites": {"Rb": {"Vzz_1e21_V_per_m2": -3.26, "asymmetry": 0.42, "isotope": "87Rb", "quadrupole_coupling_size_MHz": 10.5, "highest_NQR_line_MHz": 5.42}, "Ag": {"Vzz_1e21_V_per_m2": -5.4, "asymmetry": 0.36}, "Sr": {"Vzz_1e21_V_per_m2": 4.76, "asymmetry": 0.81, "isotope": "87Sr", "quadrupole_coupling_size_MHz": 35.1, "highest_NQR_line_MHz": 5.52}, "Cl1": {"Vzz_1e21_V_per_m2": 7.69, "asymmetry": 0.31, "Vzz_axis": "towards a neighbouring Ag", "isotope": "35Cl", "quadrupole_coupling_size_MHz": 15.2, "highest_NQR_line_MHz": 7.72}, "Cl2": {"Vzz_1e21_V_per_m2": 4.68, "asymmetry": 0.04, "Vzz_axis": "towards a neighbouring Ag", "isotope": "35Cl", "quadrupole_coupling_size_MHz": 9.24, "highest_NQR_line_MHz": 4.62}, "Cl3": {"Vzz_1e21_V_per_m2": 3.21, "asymmetry": 0.45, "Vzz_axis": "at 22° to its shortest bond (to Ag)", "isotope": "35Cl", "quadrupole_coupling_size_MHz": 6.35, "highest_NQR_line_MHz": 3.28}}}, "ground_state": {"method": "r²SCAN+rVV10", "program": "dft", "energy_above_hull_meV_per_atom": 73, "magnetic_order": "none"}, "notes_on_the_results": {"notes": ["By Löwdin's projections, Cl1's p orbital along the axis of Vzz holds 1.81 electrons, and the two across it 1.91 each on average; Cl2's p orbital along the axis of Vzz holds 1.83 electrons, and the two across it 1.88 each on average; Cl3's p orbital along the axis of Vzz holds 1.84 electrons, and the two across it 1.87 each on average. These counts move charge from anions to cations, so they compare only between sites with like neighbours, and to about 0.03 electron. In our tests an imbalance of under 0.2 electron followed the gradient poorly.", "Where the asymmetry is near 1, Vzz's sign and axis say little."]}, "run_times": {"this_property": ["r²SCAN+rVV10 single point with electric field gradients (14 atoms, 96 k-points): 15 s on 16 vCPUs (Intel Xeon).", "r²SCAN+rVV10 single point (14 atoms, 96 k-points): 12 s on 16 vCPUs (Intel Xeon).", "Together these used 7.2 vCPU-minutes."]}}